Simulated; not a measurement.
{"material": "amorphous Y₈₁Ti₁₉ oxide", "family": "amorphous high-κ oxides", "design": {"base": "Y", "second": "Ti", "second_percent": 19, "third": null, "third_percent": 0, "fourth": null, "fourth_percent": 0, "nitrogen": 0}, "nominal_atomic_percent": {"O": 61.46, "Ti": 7.32, "Y": 31.21}, "method": "One cell of this glass, which learned potentials quenched from the melt and DFT then relaxed. One cell's values scatter about the glass's. Springs kept the hot anions from pairing. So fast a quench leaves more disorder than a real glass has, and the composition may really crystallise or unmix. VASP then calculated the cells in r²SCAN+rVV10 at one k-point, without spin. A cell counts as relaxed if no force is over 0.15 eV/Å. A learned potential proposes how the ions follow a strain or a field, and directions in which it slides are pinned. That can leave one cell's modulus a fifth too high. The moduli are Voigt's averages, an upper bound. Neighbours are counted within 1.32 times the cation's usual distance to its three nearest anions, and their means are over the cations. The mean bond length averages each kind of bond's median. The formation energy is from the elements' crystals and molecules, whose runs had their own cutoff and k-meshes, with no correction. The electrons' responses are plain r²SCAN's. The spectrum is of independent electrons on a finer mesh, with the empty bands raised by HSE06's shift. Tauc's line is fitted where α is 30,000 to 200,000 per cm, and no gap is given where it ends well below the cells' lowest transitions. The index is at 633 nm, from ε∞ in a finite field, with that spectrum's dispersion.", "check_against_measurements": {"summary": "Against measurements on dense films and bulk glasses of oxides and oxynitrides, this method's mean error, and its root-mean-square error in a change, were: density 1% low and 5% (45 cases); Young's modulus 18% low and 21% (29 cases); index 1% high and 3% (34 cases); dielectric constant κ 3% low and 37% (76 cases); Tauc gap 13% low and 23% (31 cases, and 1 with no value). Over amorphous materials of all sorts, they were 1% high and 2% for 50 bond lengths, and 1% high and 13% for 53 coordination numbers. No formation energy or thermal conductivity was compared.", "properties": {"density": {"bar": "met", "least_change_taken_as_resolved": "12%"}, "Young's modulus": {"bar": "missed, with an error in a change of 21% (23% among films), against a bar of 11% and 64% for predicting no change", "least_change_taken_as_resolved": "26%"}, "refractive index": {"bar": "missed, with an error in a change of 4.1% among films, against a bar of 3.5% and 19% for predicting no change", "least_change_taken_as_resolved": "7%"}, "dielectric constant κ": {"bar": "missed, with an error in a change of 37% (45% among films), against a bar of 15% and 90% for predicting no change", "least_change_taken_as_resolved": "57%"}, "Tauc gap": {"bar": "missed, with an error in a change of 23%, against a bar of 9% and 39% for predicting no change", "least_change_taken_as_resolved": "26%"}, "mean bond length": {"bar": "missed, with an error in a change of 2.7% among films, against a bar of 2% and 22% for predicting no change", "least_change_taken_as_resolved": "4%"}, "mean coordination number": {"bar": "missed, with an error in a change of 13% (15% among films), against a bar of 10% and 69% for predicting no change", "least_change_taken_as_resolved": "17%"}}}, "atoms_in_the_cell": {"O": 62, "Ti": 7, "Y": 32}, "density_g_per_cm3": 5.04, "youngs_modulus_gpa": 114.655, "mean_coordination": 6.205, "mean_bond_length_angstrom": 2.242, "formation_energy_ev_per_atom": -3.764, "static_dielectric_constant": 19.61, "refractive_index": 2.048, "tauc_gap_ev": 4.852, "bulk_modulus_gpa": 106.081, "shear_modulus_gpa": 43.435, "electronic_dielectric_constant": 4.059, "hse06_gap_between_levels_at_gamma_ev": 4.876, "failures": [], "structure_from_the_learned_potential": {"cubic_cell_side_angstrom": 11.133, "positions_angstrom": {"O": [[4.615, 3.103, 9.743], [8.979, 2.94, 2.405], [1.758, 8.999, 2.819], [3.653, 5.833, 0.485], [10.651, 1.889, 0.452], [10.506, 7.316, 7.532], [5.451, 5.671, 2.537], [9.885, 5.504, 9.797], [3.517, 3.718, 4.311], [7.929, 0.578, 6.674], [4.734, 9.262, 7.29], [7.072, 10.83, 3.901], [10.318, 0.668, 8.137], [9.788, 9.603, 5.685], [5.692, 5.796, 9.772], [0.943, 0.106, 1.893], [7.066, 2.722, 4.392], [0.894, 11.009, 6.24], [1.826, 5.157, 5.898], [0.402, 3.94, 3.864], [7.684, 8.143, 11.056], [10.291, 9.185, 9.693], [3.765, 6.126, 7.805], [4.987, 0.212, 9.847], [5.048, 2.8, 2.272], [10.142, 0.847, 3.764], [1.469, 3.56, 9.366], [4.848, 6.505, 4.989], [7.892, 5.858, 7.924], [6.838, 7.916, 2.593], [2.395, 2.746, 1.104], [11.072, 7.082, 0.802], [10.133, 7.632, 3.692], [10.035, 5.486, 5.606], [3.037, 0.288, 7.875], [8.578, 0.353, 10.15], [6.627, 0.015, 1.061], [2.905, 2.834, 6.789], [0.196, 2.737, 6.314], [7.465, 8.866, 8.207], [8.982, 3.109, 9.204], [1.914, 8.929, 8.024], [5.081, 8.466, 10.03], [7.737, 5.494, 4.096], [6.991, 3.125, 0.221], [4.325, 9.851, 4.465], [2.272, 6.253, 2.831], [5.367, 1.083, 5.938], [1.826, 7.937, 5.424], [6.812, 1.802, 8.477], [1.985, 1.708, 4.199], [4.134, 8.405, 1.782], [0.291, 4.284, 0.656], [6.974, 7.966, 5.351], [8.18, 5.543, 1.162], [2.154, 9.573, 0.102], [5.836, 3.603, 6.979], [9.578, 9.949, 1.814], [8.703, 3.007, 6.461], [1.682, 6.428, 9.822], [1.394, 0.904, 10.08], [3.958, 0.264, 2.041]], "Ti": [[0.242, 5.755, 10.746], [1.199, 2.558, 10.88], [6.429, 6.717, 3.988], [1.682, 3.231, 5.31], [2.463, 10.33, 1.737], [6.935, 2.256, 6.143], [8.597, 1.358, 8.676]], "Y": [[6.47, 10.098, 5.98], [3.46, 9.845, 9.391], [8.903, 7.532, 9.277], [6.742, 4.001, 9.17], [9.065, 7.49, 5.715], [10.75, 10.793, 11.03], [6.889, 4.027, 2.344], [4.149, 4.753, 6.099], [1.307, 1.596, 7.927], [4.631, 1.69, 8.039], [5.649, 9.873, 2.571], [9.203, 3.687, 0.281], [6.824, 10.025, 10.15], [5.204, 1.699, 0.359], [10.96, 9.557, 7.66], [9.713, 4.673, 7.637], [5.716, 7.421, 8.097], [3.5, 4.972, 9.676], [0.403, 2.157, 2.588], [9.228, 3.832, 4.48], [0.635, 6.139, 4.264], [8.954, 7.575, 1.7], [2.853, 9.99, 6.225], [8.319, 0.634, 2.447], [1.681, 6.868, 7.446], [4.226, 1.615, 3.962], [3.495, 4.477, 2.239], [3.433, 7.827, 3.919], [9.989, 0.833, 5.909], [2.246, 7.462, 0.918], [10.913, 9.761, 3.617], [5.73, 6.955, 0.564]]}}, "structure_relaxed_by_dft": {"cubic_cell_side_angstrom": 11.119, "positions_angstrom": {"O": [[4.611, 3.098, 9.724], [8.972, 2.967, 2.411], [1.774, 8.991, 2.825], [3.674, 5.817, 0.489], [10.626, 1.893, 0.459], [10.493, 7.297, 7.536], [5.434, 5.674, 2.569], [9.861, 5.493, 9.805], [3.53, 3.713, 4.31], [7.899, 0.577, 6.673], [4.733, 9.264, 7.284], [7.049, 10.869, 3.868], [10.296, 0.661, 8.118], [9.736, 9.592, 5.685], [5.698, 5.785, 9.742], [0.925, 0.101, 1.899], [7.046, 2.755, 4.408], [0.869, 10.972, 6.187], [1.837, 5.143, 5.886], [0.419, 3.954, 3.841], [7.672, 8.16, 11.052], [10.273, 9.163, 9.688], [3.754, 6.114, 7.801], [4.956, 0.204, 9.832], [5.051, 2.799, 2.271], [10.114, 0.872, 3.749], [1.419, 3.56, 9.315], [4.866, 6.489, 5.03], [7.906, 5.851, 7.886], [6.834, 7.915, 2.608], [2.419, 2.748, 1.045], [11.046, 7.089, 0.816], [10.118, 7.634, 3.703], [10.054, 5.476, 5.618], [3.005, 0.278, 7.861], [8.591, 0.345, 10.167], [6.609, 0.015, 1.033], [2.903, 2.82, 6.777], [0.186, 2.733, 6.271], [7.473, 8.845, 8.195], [8.964, 3.103, 9.2], [1.898, 8.906, 7.995], [5.08, 8.438, 10.008], [7.77, 5.514, 4.086], [6.983, 3.111, 0.233], [4.344, 9.827, 4.455], [2.28, 6.249, 2.823], [5.35, 1.085, 5.934], [1.839, 7.906, 5.405], [6.799, 1.76, 8.499], [2.002, 1.719, 4.169], [4.143, 8.38, 1.778], [0.302, 4.282, 0.662], [6.958, 7.966, 5.352], [8.127, 5.556, 1.13], [2.148, 9.564, 0.102], [5.836, 3.594, 7.003], [9.562, 9.932, 1.819], [8.688, 3.002, 6.468], [1.679, 6.417, 9.829], [1.365, 0.905, 10.052], [3.953, 0.264, 2.043]], "Ti": [[0.232, 5.764, 10.753], [1.183, 2.562, 10.838], [6.435, 6.709, 3.994], [1.687, 3.24, 5.284], [2.457, 10.326, 1.739], [6.923, 2.256, 6.146], [8.588, 1.341, 8.687]], "Y": [[6.457, 10.09, 5.952], [3.452, 9.808, 9.365], [8.882, 7.518, 9.286], [6.733, 3.982, 9.158], [9.034, 7.458, 5.73], [10.741, 10.77, 11.028], [6.883, 4.026, 2.356], [4.15, 4.731, 6.107], [1.292, 1.6, 7.894], [4.615, 1.667, 8.03], [5.65, 9.866, 2.546], [9.18, 3.694, 0.28], [6.807, 10.026, 10.115], [5.174, 1.697, 0.358], [10.929, 9.534, 7.652], [9.73, 4.657, 7.652], [5.713, 7.399, 8.058], [3.5, 4.961, 9.67], [0.404, 2.164, 2.575], [9.239, 3.822, 4.497], [0.636, 6.155, 4.26], [8.94, 7.59, 1.722], [2.845, 9.974, 6.205], [8.312, 0.646, 2.39], [1.676, 6.84, 7.441], [4.247, 1.609, 3.964], [3.487, 4.463, 2.238], [3.464, 7.796, 3.91], [9.949, 0.818, 5.895], [2.258, 7.454, 0.913], [10.904, 9.759, 3.633], [5.754, 6.938, 0.56]]}}, "run_times": ["melt and quench on the learned potential PET-MAD-S 1.6 (with VASP's single points, to correct its pressure), 6 runs (101 to 104 atoms): 14,227 to 20,185 s each on 4 vCPUs (AMD EPYC).", "r²SCAN+rVV10 relaxation in VASP, 6 runs (101 to 104 atoms): 494 to 4,185 s each on 16 vCPUs (AMD EPYC).", "r²SCAN response to a field in VASP, 4 runs (101 to 104 atoms): 2,482 to 4,193 s each on 16 vCPUs (AMD EPYC).", "r²SCAN+rVV10 force constants in VASP, 4 runs (101 to 104 atoms): 938 to 2,066 s each on 16 vCPUs (AMD EPYC).", "r²SCAN+rVV10 elastic constants in VASP, 6 runs (101 to 104 atoms): 963 to 2,572 s each on 16 vCPUs (AMD EPYC, Intel Xeon).", "HSE06 levels in VASP, 4 runs (101 to 104 atoms): 400 to 626 s each on 16 vCPUs (AMD EPYC).", "r²SCAN optical spectrum in VASP, 4 runs (101 to 104 atoms): 974 to 1,902 s each on 16 vCPUs (AMD EPYC)."]}